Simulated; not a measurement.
{"series": "Core levels after adsorption of H2S and the thiols, RSH, on bare monoclinic ZrO₂(-111)", "what_changes": "the group R", "about": "These values are gathered from the members' own records, and the series may have further members that aren't given here. A pair of members is compared in the methods that have both. The methods disagree on it if two put it in opposite orders, each by more than any stated margin, and it's otherwise too close to tell if one is within that margin. Signs are counted likewise. A percentage is null where the mean size is within the margin. Agreement between methods doesn't show that they're right.", "quantities": [{"quantity": "S 2p3/2 binding energy from the clean face's vacuum level, in eV", "methods_and_checks": ["Plane-wave PAW DFT in VASP 6.6.1, as the difference of total energies with and without a core hole, corrected on a surface for the hole's periodic images. Each functional takes the same structure, which r²SCAN+rVV10 in our DFT code relaxed, mostly from a learned potential's proposal. Each element's binding energies are tied to one measured line, so the functionals' agreement on their size shows little, and it's their changes between members that test them. The runs have a frozen core, and on our test molecules r²SCAN's 2p shifts of Al, Si, P and S were on average 6 to 7% larger than all-electron PySCF's, by up to 0.6 eV, and some metals' were off by as large a share or more. A small shift whose initial- and final-state parts nearly cancel can be off by a larger one. A member with unlike atoms of an element gives the sort that its note names. Unless the quantity names an element, that atom can be of another element from one member to the next, as the one that binds comes first. Outside metals each face has its own zero, its vacuum level, so a change of binding energy between faces includes that of their potentials, and spectra wouldn't show it as it stands. Members can differ in their site and coverage, and their own records have the known errors."], "members": [{"member": "H2S", "note": "2p3/2 of S in H2S, bonded to 2 H, and to Zr of the surface; its sort is unchecked against measurements", "r²SCAN": 168.76, "HSE06": 168.83, "PBEsol": 168.72}, {"member": "MeSH", "note": "2p3/2 of S in MeSH, bonded to H and C, and to Zr of the surface; its sort is unchecked against measurements", "r²SCAN": 168.55, "HSE06": 168.62, "PBEsol": 168.56}, {"member": "EtSH", "note": "2p3/2 of S in EtSH, bonded to H and C, and to Zr of the surface; its sort is unchecked against measurements", "r²SCAN": 168.3, "HSE06": 168.37, "PBEsol": 168.31}, {"member": "BuSH", "note": "2p3/2 of S in BuSH, bonded to H and C, and to Zr of the surface; its sort is unchecked against measurements", "r²SCAN": 168.31, "HSE06": 168.39, "PBEsol": 168.32}], "agreement": {"margin": 0.1, "all methods": {"on_each_member's_sign": {"agree": 4, "disagree": 0}, "on_each_pair's_order": {"agree": 5, "disagree": 0, "too_close_to_tell": 1}}, "HSE06 against r²SCAN": {"on_each_member's_sign": {"agree": 4, "disagree": 0}, "on_each_pair's_order": {"agree": 5, "disagree": 0, "too_close_to_tell": 1}, "mean_difference": 0.0725, "mean_absolute_difference_as_percent_of_the_mean_size": 0.0, "mean_absolute_difference_in_changes_between_members_as_percent_of_their_mean_size": 1.9}, "PBEsol against r²SCAN": {"on_each_member's_sign": {"agree": 4, "disagree": 0}, "on_each_pair's_order": {"agree": 5, "disagree": 0, "too_close_to_tell": 1}, "mean_difference": -0.0025, "mean_absolute_difference_as_percent_of_the_mean_size": 0.0, "mean_absolute_difference_in_changes_between_members_as_percent_of_their_mean_size": 9.3}}}, {"quantity": "shift of the named atom's line from the free molecule's, in eV", "methods_and_checks": ["Plane-wave PAW DFT in VASP 6.6.1, as the difference of total energies with and without a core hole, corrected on a surface for the hole's periodic images. Each functional takes the same structure, which r²SCAN+rVV10 in our DFT code relaxed, mostly from a learned potential's proposal. Each element's binding energies are tied to one measured line, so the functionals' agreement on their size shows little, and it's their changes between members that test them. The runs have a frozen core, and on our test molecules r²SCAN's 2p shifts of Al, Si, P and S were on average 6 to 7% larger than all-electron PySCF's, by up to 0.6 eV, and some metals' were off by as large a share or more. A small shift whose initial- and final-state parts nearly cancel can be off by a larger one. A member with unlike atoms of an element gives the sort that its note names. Unless the quantity names an element, that atom can be of another element from one member to the next, as the one that binds comes first. Outside metals each face has its own zero, its vacuum level, so a change of binding energy between faces includes that of their potentials, and spectra wouldn't show it as it stands. Members can differ in their site and coverage, and their own records have the known errors."], "members": [{"member": "H2S", "note": "2p3/2 of S in H2S, bonded to 2 H, and to Zr of the surface; counted from free H2S's S bonded to 2 H; its sort is unchecked against measurements", "r²SCAN": -1.44, "HSE06": -1.37, "PBEsol": -1.48}, {"member": "MeSH", "note": "2p3/2 of S in MeSH, bonded to H and C, and to Zr of the surface; counted from free MeSH's S bonded to H and C; its sort is unchecked against measurements", "r²SCAN": -0.91, "HSE06": -0.85, "PBEsol": -0.95}, {"member": "EtSH", "note": "2p3/2 of S in EtSH, bonded to H and C, and to Zr of the surface; counted from free EtSH's S bonded to H and C; its sort is unchecked against measurements", "r²SCAN": -0.87, "HSE06": -0.82, "PBEsol": -0.9}, {"member": "BuSH", "note": "2p3/2 of S in BuSH, bonded to H and C, and to Zr of the surface; counted from free BuSH's S bonded to H and C; its sort is unchecked against measurements", "r²SCAN": -0.73, "HSE06": -0.68, "PBEsol": -0.76}], "agreement": {"margin": 0.1, "all methods": {"on_each_member's_sign": {"agree": 4, "disagree": 0}, "on_each_pair's_order": {"agree": 5, "disagree": 0, "too_close_to_tell": 1}}, "HSE06 against r²SCAN": {"on_each_member's_sign": {"agree": 4, "disagree": 0}, "on_each_pair's_order": {"agree": 5, "disagree": 0, "too_close_to_tell": 1}, "mean_difference": 0.0575, "mean_absolute_difference_as_percent_of_the_mean_size": 5.8, "mean_absolute_difference_in_changes_between_members_as_percent_of_their_mean_size": 3.2}, "PBEsol against r²SCAN": {"on_each_member's_sign": {"agree": 4, "disagree": 0}, "on_each_pair's_order": {"agree": 5, "disagree": 0, "too_close_to_tell": 1}, "mean_difference": -0.035, "mean_absolute_difference_as_percent_of_the_mean_size": 3.5, "mean_absolute_difference_in_changes_between_members_as_percent_of_their_mean_size": 1.8}}}, {"quantity": "shift from the substrate's own line, of a surface atom that the species has changed, in eV", "methods_and_checks": ["Plane-wave PAW DFT in VASP 6.6.1, as the difference of total energies with and without a core hole, corrected on a surface for the hole's periodic images. Each functional takes the same structure, which r²SCAN+rVV10 in our DFT code relaxed, mostly from a learned potential's proposal. Each element's binding energies are tied to one measured line, so the functionals' agreement on their size shows little, and it's their changes between members that test them. The runs have a frozen core, and on our test molecules r²SCAN's 2p shifts of Al, Si, P and S were on average 6 to 7% larger than all-electron PySCF's, by up to 0.6 eV, and some metals' were off by as large a share or more. A small shift whose initial- and final-state parts nearly cancel can be off by a larger one. A member with unlike atoms of an element gives the sort that its note names. Unless the quantity names an element, that atom can be of another element from one member to the next, as the one that binds comes first. Outside metals each face has its own zero, its vacuum level, so a change of binding energy between faces includes that of their potentials, and spectra wouldn't show it as it stands. Members can differ in their site and coverage, and their own records have the known errors."], "members": [{"member": "H2S", "note": "3d5/2 of surface Zr bonded to 6 O, and to S of the species; its sort is unchecked against measurements", "r²SCAN": 0.15, "HSE06": 0.17, "PBEsol": 0.13}, {"member": "MeSH", "note": "3d5/2 of surface Zr bonded to 6 O, and to S of the species; its sort is unchecked against measurements", "r²SCAN": 0.08, "HSE06": 0.09, "PBEsol": 0.06}, {"member": "EtSH", "note": "3d5/2 of surface Zr bonded to 6 O, and to S of the species; its sort is unchecked against measurements", "r²SCAN": 0.09, "HSE06": 0.1, "PBEsol": 0.07}, {"member": "BuSH", "note": "3d5/2 of surface Zr bonded to 6 O, and to S of the species; its sort is unchecked against measurements", "r²SCAN": 0.07, "HSE06": 0.09, "PBEsol": 0.05}], "agreement": {"margin": 0.1, "all methods": {"on_each_member's_sign": {"agree": 1, "disagree": 0, "too_close_to_tell": 3}, "on_each_pair's_order": {"agree": 0, "disagree": 0, "too_close_to_tell": 6}}, "HSE06 against r²SCAN": {"on_each_member's_sign": {"agree": 1, "disagree": 0, "too_close_to_tell": 3}, "on_each_pair's_order": {"agree": 0, "disagree": 0, "too_close_to_tell": 6}, "mean_difference": 0.015, "mean_absolute_difference_as_percent_of_the_mean_size": null, "mean_absolute_difference_in_changes_between_members_as_percent_of_their_mean_size": null}, "PBEsol against r²SCAN": {"on_each_member's_sign": {"agree": 1, "disagree": 0, "too_close_to_tell": 3}, "on_each_pair's_order": {"agree": 0, "disagree": 0, "too_close_to_tell": 6}, "mean_difference": -0.02, "mean_absolute_difference_as_percent_of_the_mean_size": null, "mean_absolute_difference_in_changes_between_members_as_percent_of_their_mean_size": null}}}, {"quantity": "C 1s binding energy from the clean face's vacuum level, in eV", "methods_and_checks": ["Plane-wave PAW DFT in VASP 6.6.1, as the difference of total energies with and without a core hole, corrected on a surface for the hole's periodic images. Each functional takes the same structure, which r²SCAN+rVV10 in our DFT code relaxed, mostly from a learned potential's proposal. Each element's binding energies are tied to one measured line, so the functionals' agreement on their size shows little, and it's their changes between members that test them. The runs have a frozen core, and on our test molecules r²SCAN's 2p shifts of Al, Si, P and S were on average 6 to 7% larger than all-electron PySCF's, by up to 0.6 eV, and some metals' were off by as large a share or more. A small shift whose initial- and final-state parts nearly cancel can be off by a larger one. A member with unlike atoms of an element gives the sort that its note names. Unless the quantity names an element, that atom can be of another element from one member to the next, as the one that binds comes first. Outside metals each face has its own zero, its vacuum level, so a change of binding energy between faces includes that of their potentials, and spectra wouldn't show it as it stands. Members can differ in their site and coverage, and their own records have the known errors."], "members": [{"member": "MeSH", "note": "1s of C in MeSH, bonded to 3 H and S; its sort is unchecked against measurements", "r²SCAN": 290.88, "HSE06": 290.92, "PBEsol": 290.8}, {"member": "EtSH", "note": "1s of C in EtSH, bonded to 2 H, C and S; its sort is unchecked against measurements", "r²SCAN": 290.87, "HSE06": 290.93, "PBEsol": 290.83}, {"member": "BuSH", "note": "1s of C in BuSH, bonded to 2 H, C and S; its sort is unchecked against measurements", "r²SCAN": 290.7, "HSE06": 290.77, "PBEsol": 290.67}], "agreement": {"margin": 0.1, "all methods": {"on_each_member's_sign": {"agree": 3, "disagree": 0}, "on_each_pair's_order": {"agree": 2, "disagree": 0, "too_close_to_tell": 1}}, "HSE06 against r²SCAN": {"on_each_member's_sign": {"agree": 3, "disagree": 0}, "on_each_pair's_order": {"agree": 2, "disagree": 0, "too_close_to_tell": 1}, "mean_difference": 0.0567, "mean_absolute_difference_as_percent_of_the_mean_size": 0.0, "mean_absolute_difference_in_changes_between_members_as_percent_of_their_mean_size": 16.7}, "PBEsol against r²SCAN": {"on_each_member's_sign": {"agree": 3, "disagree": 0}, "on_each_pair's_order": {"agree": 2, "disagree": 0, "too_close_to_tell": 1}, "mean_difference": -0.05, "mean_absolute_difference_as_percent_of_the_mean_size": 0.0, "mean_absolute_difference_in_changes_between_members_as_percent_of_their_mean_size": 27.8}}}]}